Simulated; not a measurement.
{"formula": "Mg(H2PO4)2·2H2O", "space_group": "P2_1/c", "property": "band gap", "method": {"name": "HSE06, without phonons or spin–orbit coupling, but for the values that name the coupling", "program": "dft"}, "notes": ["HSE06's band edges were sought on its k-mesh, at points where the ground state's bands lie at or near their edges, and where its own levels pointed to a narrower gap. So a place that symmetry doesn't fix is usually taken from those bands, and is only rough.", "Coordinates of k are in the reciprocal axes of the conventional cell."], "structure": {"cell": {"a": 5.225, "b": 9.89, "c": 8.53, "beta": 123.78}, "sites": [["Mg", "2a", 0, 0, 0], ["H", "4e", 0.1164, 0.2182, 0.5046], ["H", "4e", 0.4021, 0.5759, 0.3361], ["H", "4e", 0.4153, 0.0465, 0.7287], ["H", "4e", 0.4659, 0.6125, 0.1055], ["P", "4e", 0.1019, 0.714, 0.8425], ["O", "4e", 0.0069, 0.163, 0.8519], ["O", "4e", 0.1288, 0.1614, 0.6063], ["O", "4e", 0.1246, 0.6336, 0.3622], ["O", "4e", 0.4229, 0.6471, 0.9834], ["O", "4e", 0.4681, 0.0355, 0.2036]], "relaxed_in": "r²SCAN+rVV10", "starting_structure": "a calculated one from the Materials Project"}, "values": {"band_gap_eV": 7.66, "gap_type": "indirect", "valence_top_at": "near k = (0.22, 0, −0.53)", "conduction_bottom_at": "Γ", "least_direct_gap_eV": 7.7, "least_direct_gap_at": "Γ", "band_gap_with_spin_orbit_eV": 7.66}, "ground_state": {"method": "r²SCAN+rVV10", "program": "dft", "energy_above_hull_meV_per_atom": 0, "band_gap_eV": 6.32, "magnetic_order": "none"}, "notes_on_the_results": {"notes": ["Spin–orbit coupling doesn't change the gap in r²SCAN on this structure, and so is taken not to change HSE06's."], "on_the_method": {"known_error": "In our tests on 19 crystals other than halides to which it gave over 6 eV, HSE06 missed the measured gap, mostly an edge of absorption, by 0.65 eV on average, and was usually too narrow."}}, "run_times": {"this_property": ["HSE06 single point with band energies (42 atoms, 20 k-points, bands at 7 k-points): 36 s on 16 vCPUs (AMD EPYC).", "r²SCAN single point, 2 runs (42 atoms): 9 s (36 k-points) and 14 s (108 k-points) on 16 vCPUs (AMD EPYC).", "r²SCAN single point with band energies, 2 runs (42 atoms, 36 k-points): 7 s (bands at 15 k-points) and 18 s (bands at 77 k-points) on 16 vCPUs (AMD EPYC).", "r²SCAN+SOC single point with band energies (42 atoms, 36 k-points, with a search for the band edges over many further k-points): 31 s on 16 vCPUs (AMD EPYC).", "Together these used 31 vCPU-minutes.", "Of these, the runs added for a study of the band edges with spin–orbit coupling (methods run: r²SCAN, r²SCAN+SOC) used 21 vCPU-minutes.", "A calculation may also rest on runs that weren't added for it."]}}